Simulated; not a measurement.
{"formula": "Fe3Pt", "space_group": "Pmmm", "property": "relaxed structure and formation energy", "method": {"name": "r²SCAN", "program": "dft", "known_error": "On magnetic metals in our tests, it missed measured formation enthalpies by 0.08 eV per atom and volumes by 2% on average. Its competing phases and elements may have used any of our builds. Put on one zero, their energies agreed within 0.13 meV per atom in nine of ten, but about one magnetic run in fifty ended in another state."}, "notes": ["The values with spin–orbit coupling rest on a further run, with no atom moved and the spins started along c. All the others leave it out.", "The hull is built from a list of measured and predicted phases of these elements, in the same method. Most of those were relaxed by a learned potential and then loosely by DFT, which in a few left the potential's cell as it was.", "In our tests the cohesive energies of 22 transition metals missed by 0.4 eV per atom on average, and a compound carries its elements' errors in proportion.", "The states at the Fermi level are averaged over about 0.1 eV.", "A label such as Fe1 counts that element's sites, in the structure's order.", "The formation energy is relative to ferromagnetic bcc Fe and fcc Pt.", "r²SCAN puts the magnetic metals Cr, Fe and Co too low in energy beside many of their compounds, so one that has been made can seem unstable, most of all where that element is among its competing phases. In our tests, the formation energies of CoSb, Co₂P, Zr₂Co, HfCo₂, FeGe, FeSi and Cr₃Si lay about 0.1 to 0.2 eV per atom above measured ones, but those of Pt's alloys with Cr or Fe (CrPt₃, FePt, FePt₃ and Fe₃Pt) lay about as far below.", "r²SCAN can give a metal moments that are too large, or that the real one lacks, and can choose the wrong order."], "structure": {"cell": {"a": 2.804, "b": 3.16, "c": 5.853}, "sites": [["Fe", "1a", 0, 0, 0], ["Fe", "2t", 0.5, 0.5, 0.2338], ["Pt", "1c", 0, 0, 0.5]], "relaxed_in": "r²SCAN", "before_relaxation": {"source": "a calculated one from the Alexandria database", "space_group": "Pmmm", "cell": {"a": 2.812, "b": 3.207, "c": 5.775}, "sites": [["Fe", "1a", 0, 0, 0], ["Fe", "2t", 0.5, 0.5, 0.231], ["Pt", "1c", 0, 0, 0.5]]}}, "values": {"formation_energy_eV_per_atom": -0.176, "energy_above_hull_meV_per_atom": 31, "cohesive_energy_eV_per_atom": 5.09, "band_gap_eV": 0.0, "states_at_fermi_level_per_eV_per_atom": 0.54, "unenhanced_sommerfeld_coefficient_mJ_per_K2_per_mol_of_atoms": 1.28, "density_g_per_cm3": 11.61, "volume_Å3_per_atom": 12.96, "magnetic_order": "ferromagnetic", "kind_of_order_is_decided_in_this_method": true, "net_moment_μB_per_formula_unit": 9.27, "formation_energy_with_spin_orbit_eV_per_atom": -0.17, "band_gap_with_spin_orbit_eV": 0.0, "states_at_fermi_level_with_spin_orbit_per_eV_per_atom": 0.56, "dimensions_of_bonding": 3, "is_polar": false, "nearest_neighbours_Å": {"Fe–Fe": 2.52, "Fe–Pt": 2.62}, "neighbours": {"Fe1": "10 Fe (8 at 2.52 and 2 at 2.80 Å) and 2 Pt at 2.93 Å", "Fe2": "7 Fe (4 at 2.52, 1 at 2.74 and 2 at 2.80 Å) and 4 Pt at 2.62 Å", "Pt": "10 Fe (8 at 2.62 and 2 at 2.93 Å) and 2 Pt at 2.80 Å"}, "lowest_mixture_of_other_formulas": [{"formula": "Fe5Pt", "space_group": "Cmmm", "share_of_atoms": 0.75, "formation_energy_eV_per_atom": -0.16, "structure_is_from": "Alexandria"}, {"formula": "FePt", "space_group": "P4/mmm", "share_of_atoms": 0.25, "formation_energy_eV_per_atom": -0.341, "structure_is_from": "the Materials Project"}], "energy_above_that_mixture_meV_per_atom": 29}, "measured": ["Measured on Fe0.75Pt0.25 (Pm-3m): saturation moment per atom 2.15 μB.", "Measured on Fe3Pt (Cu3Au type, Pm-3m): saturation moment per atom 2.24 μB (0 K, ordered state).", "Measured on Fe3Pt (Cu3Au (L1_2) type, ordered, Pm-3m): saturation moment per atom 2.2 μB (extrapolated to 0 K, magnetization).", "Measured on Fe3Pt (Pm-3m): volume 14.49 Å³/atom (diffraction).", "Measured on Fe3Pt (Pm-3m): volume 12.97 Å³/atom (diffraction)."], "notes_on_the_results": {"notes": ["DFT reaches this structure both by itself and after a learned potential has taken the relaxation's first steps. No distortion of lower symmetry was looked for, except any that an order of spins or orbitals brings, so the crystal may be unstable against one.", "The crystal lies 31 meV per atom above another structure of this formula, one from Alexandria in space group Pm-3n. That structure has a formation energy of −0.207 eV per atom and 13.2 Å³ per atom, and is listed with 8 atoms in its primitive cell. On its own mesh of k-points, that structure's gap is zero in r²SCAN.", "Another structure of this formula, a measured one (COD 1523353) in space group Pm-3m, lies 21 meV per atom above the crystal."]}, "run_times": {"relaxation_and_ground_state": ["The learned potential PET-OMat, first guess at the structure, which DFT may not use (4 atoms): 11 s on 4 vCPUs (AMD EPYC).", "r²SCAN single point, 19 runs: from 6 s (4 atoms, 180 k-points, spin-polarised) to 30 s (8 atoms, 512 k-points, spin-polarised, light settings) on 4 vCPUs (AMD EPYC), summing to 5.4 min.", "r²SCAN single point, 8 runs (spin-polarised): from 7 s (8 atoms, 450 k-points, light settings) to 24 s (8 atoms, 1,920 k-points) on 16 vCPUs (AMD EPYC), summing to 93 s.", "r²SCAN relaxation, 5 runs (spin-polarised): from 12 s (8 atoms, 360 k-points, 4 steps) to 28 s (8 atoms, 396 k-points, 10 steps) on 16 vCPUs, summing to 94 s.", "r²SCAN relaxation (4 atoms, 280 k-points, spin-polarised, 4 steps): 13 s on 4 vCPUs (AMD EPYC).", "r²SCAN single point (8 atoms, 440 k-points, spin-polarised, light settings): 37 s on 4 vCPUs (AMD EPYC).", "r²SCAN single point with band energies (4 atoms, 3,840 k-points, bands at 632 k-points, spin-polarised): 18 s on 16 vCPUs (AMD EPYC).", "r²SCAN single point with density of states (4 atoms, 2,744 k-points, spin-polarised): 17 s on 16 vCPUs (AMD EPYC).", "r²SCAN+SOC single point with density of states (4 atoms, 2,744 k-points): 33 s on 16 vCPUs (AMD EPYC).", "Together these used 94 vCPU-minutes."]}}